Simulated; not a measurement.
{"formula": "Ta5Si3", "space_group": "I4/mcm", "property": "an error bar on a formation energy", "method": {"name": "BEEF-vdW's ensemble, starting from the crystal as relaxed in r²SCAN", "program": "VASP 6.6.1", "settings": {"compare": "elements"}, "run_in": "BEEF-vdW", "as_run": ["Energies in BEEF-vdW, by VASP. Each spread is one standard deviation over its ensemble of functionals, with the structures and densities held.", "The crystal was relaxed again in BEEF-vdW, without spin, as its ground state had no moments, and its volume grew by 1.3%."], "by_quantity": ["formation energy: BEEF-vdW, with its ensemble's spread"], "in_general": "The crystal, its elements and competing phases are relaxed in BEEF-vdW, which has an ensemble of variants (Wellendorff et al., 2012). All variants are GGAs with the same dispersion, so their spread misses shared errors. Of our 124 nonmagnetic compounds, 65% had a measured enthalpy within one spread. BEEF-vdW's formation enthalpies averaged 0.18 eV per atom too shallow for insulators, 0.12 for carbides, nitrides and borides, and about right for intermetallics. VASP gives the energies, their parts, forces and stresses, and ASE makes the ensemble's members from the parts. Our own scripts step the structures to their minima, take differences between phases, and work out the members' spread and shares."}, "notes": ["Energies in BEEF-vdW, by VASP. Each spread is one standard deviation over its ensemble of functionals, with the structures and densities held.", "It wasn't set against any competing phase."], "values": {"formation_energy_in_BEEF-vdW_in_eV_per_atom": -0.613, "spread_of_the_formation_energy_over_BEEF-vdW's_ensemble_in_eV_per_atom": 0.179}, "structure": {"cell": {"a": 6.528, "c": 11.855}, "sites": [["Ta", "4c", 0, 0, 0], ["Ta", "16l", 0.1651, 0.6651, 0.1499], ["Si", "4a", 0, 0, 0.25], ["Si", "8h", 0.3704, 0.8704, 0]], "relaxed_in": "r²SCAN", "starting_structure": "a measured one from the Crystallography Open Database"}, "notes_on_the_results": {"notes": ["The crystal was relaxed again in BEEF-vdW, without spin, as its ground state had no moments, and its volume grew by 1.3%.", "Formation energy: −0.613 eV per atom, with a spread of 0.179, from bcc Ta (space group Im-3m) and Si (space group Fd-3m)."], "on_the_method": {"uncertainty_of_the_calculation": {"formation energy": "0.18 eV per atom"}}}, "run_times": {"this_calculation": ["VASP, BEEF-vdW single point, 2 runs (16 atoms): 21 s (16 k-points, light settings) and 83 s (200 k-points) on 32 vCPUs (Intel Xeon).", "The learned potential PET-OMat, finite-difference Hessian to precondition DFT's relaxation, 2 runs (16 atoms): 8 s each on 4 vCPUs (Intel Xeon).", "VASP, BEEF-vdW relaxation, 2 runs (16 atoms, 3 steps): 2.0 min (75 k-points) and 4.5 min (200 k-points) on 32 vCPUs.", "VASP, BEEF-vdW single point with its error ensemble (16 atoms, 200 k-points): 2.9 min on 32 vCPUs (AMD EPYC).", "VASP, BEEF-vdW single point with its error ensemble, 2 runs: 25 s (1 atom, 19×19×19 k-mesh) and 25 s (2 atoms, 8×8×8 k-mesh) on 16 vCPUs (AMD EPYC).", "Together these used 6.1 vCPU-hours."]}}